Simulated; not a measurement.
{"formula": "MgSbAsO6", "space_group": "P-31c", "property": "refractive index and optical absorption", "method": {"name": "r²SCAN by independent particles, moved to HSE06's gap, without excitons, local fields, phonons or spin–orbit coupling", "program": "dft", "known_error": "In our tests on 54 crystals with direct gaps over 1.2 eV, it missed the refractive index measured below the gap by 3% on average, while Abbe numbers were about a quarter too high, and absorption near the edge was often only half the measured."}, "notes": ["If p, d or f levels of Sb form a band edge, spin–orbit coupling mixes them, which can brighten a weak or forbidden transition, though not one that parity forbids, and can shrink the spread between polarisations.", "The remaining notes are on the crystal's structure and ground state.", "The gap in r²SCAN is typically 20 to 30% too narrow, by our tests."], "structure": {"cell": {"a": 4.981, "c": 9.041}, "sites": [["Mg", "2b", 0, 0, 0], ["Sb", "2c", "1/3", "2/3", 0.25], ["As", "2d", "2/3", "1/3", 0.25], ["O", "12i", 0.0216, 0.3677, 0.6354]], "relaxed_in": "r²SCAN", "starting_structure": "a calculated one from the Alexandria database"}, "values": {"refractive_index_at_long_wavelengths": 1.85, "electronic_permittivity": 3.41, "refractive_index_at_589_nm": 1.87, "refractive_index_at_589_nm_by_polarisation": {"across c": 1.9, "along c": 1.81}, "birefringence_at_long_wavelengths": 0.085, "birefringence_at_589_nm": 0.088, "abbe_number": 51, "onset_of_direct_absorption_at_1_per_μm_eV": 4.83, "onset_above_band_gap_eV": 0.18, "onset_of_direct_absorption_at_10_per_μm_eV": 6.03, "direct_absorption_at_589_nm_per_μm": 0, "efficiency_of_an_ideal_solar_cell_0.5_μm_thick_by_direct_absorption_percent": 0.0}, "ground_state": {"method": "r²SCAN", "program": "dft", "energy_above_hull_meV_per_atom": 51, "magnetic_order": "none"}, "notes_on_the_results": {"notes": ["Every transition is moved up by 1.18 eV, which makes the least direct gap 4.73 eV, as in HSE06. The band gap in HSE06 is 4.65 eV, and without phonons nothing is absorbed between the two.", "The transition across r²SCAN's least direct gap, at Γ, is weak: its Kane energy 2|p|²/m is 0.03 eV, as a mean over polarisations (0.05 across c and 0.00 along c). That is summed over the 2 transitions within about 0.03 eV of the lowest. The first transition at that point whose mean Kane energy is 1 eV or more lies 0.04 eV higher.", "Some polarisation reaches 1 per μm at 4.77 eV, and at 5.22 eV all of them do, a spread of 0.44 eV. By axis, it is first reached at 5.22 eV across c and 4.77 eV along c.", "Up to 12 eV, the mean ε₂, smoothed, has peaks of 1.8 at 7.4 eV and 5.5 at 11.5 eV.", "The onsets share the error of HSE06's gap. In our tests on crystals other than halides to which it gave 4 to 6 eV, HSE06 missed 14 measured band gaps by 0.4 eV on average, nearly always too narrow, and 28 edges of absorption by as much, either way."]}, "run_times": {"this_property": ["HSE06 single point with band energies (18 atoms, 32 k-points, bands at 3 k-points): 22 s on 16 vCPUs (AMD EPYC).", "r²SCAN single point with independent-particle optics, 2 runs (18 atoms, 108 k-points): 12 s (1 k-point for the optics, 29 empty bands) and 10 min (47 empty bands) on 4 vCPUs (AMD EPYC).", "Together these used 47 vCPU-minutes."]}}